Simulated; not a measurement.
{"step": "SiCl3OH* → SiCl2OH* + Cl*", "face": "Mo₃Si(110)", "about": "Part of a network of reactions for the thermal atomic layer deposition of Mo3Si on itself. The slab was cut from the crystal at rev-vdW-DF2's lattice (a = 4.891 Å), and is 6.7 Å thick, with its lowest 44% of atoms held and Si outermost. In rev-vdW-DF2 it had the lowest surface energy of 15 endings of 5 low-index faces that aren't polar, each in its smallest cell, at chemical potentials midway between those of the film's equilibria with its two neighbouring solids. In rev-vdW-DF2's tests of this slab with Cl, CO and an adatom, a finer k-mesh than the energies' moved an energy of adsorption by up to 0.008 eV (0.5%), a wider cell (where the site was the same) by 0.005 eV (0.3%), and more held layers by 0.05 eV (3.1%), where the percentages are of those energies' mean size.", "method": "Plane-wave PAW DFT in our DFT code. rev-vdW-DF2 made the structures and vibrations, from starts that learned potentials proposed, and r²SCAN+rVV10, optB88-vdW and RPBE are single points on those structures. optB88-vdW is close kin to rev-vdW-DF2, so their agreement shows little, and RPBE has no dispersion, so it binds large fragments too weakly. A star marks what is adsorbed. Each fragment is alone in its cell on a clean face, where a film that grows is crowded and rough. Energies are electronic, with no zero-point energy unless they say so. The slab is Mo48Si24, with its lowest 32 atoms held, in a cell of 1.35 nm² by 25 Å, with a dipole correction. Its k-mesh is 2×2 shifted for structures and 3×3 shifted for energies, which are extrapolated from a Gaussian smearing of 0.2 eV. Each energy had a search for lower electronic states. rev-vdW-DF2's also tested for a magnet, and the other methods have spin only where it found one. Wavenumbers are with the slab held still, so by the reduced mass the stretch of a bond to one of its atoms is too low, by up to about half where that atom is much the lighter. Reactants and products are each at their lowest found, and apart, from runs that aren't among those timed here. For a metal complex that any cycle doses, a whole silane, H2, O2, O3 and N2O, that is only among the forms in which it lands from the gas. Free molecules and solids were relaxed in rev-vdW-DF2 too, in cells and meshes of their own, and each method has one cutoff for them and the slab. Atoms count as bonded within 1.22 times the sum of their covalent radii plus 0.1 Å, and hollows of different stacking aren't told apart.", "search": "The learned potential PET-MAD began 18 scans and 40 guesses with the bonds half made, and refined the lowest. Another learned potential climbed from 32 copies of the lowest tops. DFT tried 2 of the lowest paths, and a lower one may exist. Moves between sites and conformers are taken to be faster than the step. One calculator jumped between all these structures, which is the likely cause of any warning on its trajectory's energy.", "known_errors": ["Against 15 barriers of small molecules on Ru, Rh, Ir and NiAl, derived from measurements (three are those of functionals that match molecular beams, one of them RPBE), the mean absolute error was 0.41 eV (46% of the mean size) in rev-vdW-DF2, 0.50 (55%) in r²SCAN+rVV10, 0.35 (39%) in optB88-vdW and 0.16 (18%) in RPBE. On average rev-vdW-DF2 put the 7 from the gas 0.56 eV (77%) too low, the 5 splittings on the surface 0.29 eV (31%) too low and the 3 recombinations 0.28 eV (22%) too high. In rev-vdW-DF2, 29 differences between them of over 0.2 eV (0.87 on average) were 58% off, and 86% had the right sign. So rev-vdW-DF2 missed our pass mark (0.2 eV and 25%, with differences under 50% off and 85% right in sign). RPBE met it. Trends between faces are barely tested. No measured case had a halogen, a precursor or a large ligand, or was on Mo or a silicide.", "A random 162 steps were searched again on PET-MAD alone, about three times as hard and from another seed. In rev-vdW-DF2 its top was over 0.1 eV lower (about 14% of a typical barrier) in 24, and that much higher in 11. Only 10 of the lower ones were converged saddles that lead to the products, and those were at most 0.5 eV lower.", "As a test of the program alone, VASP made r²SCAN+rVV10 single points on the same structures for 1099 steps of smaller fragments without spin. Its barriers differed from our DFT code's by a mean 0.004 eV (0.6% of their mean size), and by at most 0.03."], "outcome": "The top is a saddle that was converged on DFT's forces, with a negative curvature along its mode. DFT relaxations from its two sides gave the structures before and after it. Those could stop at 0.05 eV/Å, so either may be a shelf and no true minimum. It's the highest point of a path of several stages, not all of which DFT followed. The reactants are still whole on both sides of this saddle, so it only changes how they're bound. A further search went on from there towards the products, and its top lies 0.65 eV lower in rev-vdW-DF2.", "top_above_the_reactants_eV": {"rev-vdW-DF2": 0.23, "r²SCAN+rVV10": 0.28, "optB88-vdW": 0.28, "RPBE": 0.45, "range": "0.22 eV, 71% of their mean size (0.05 eV without RPBE)"}, "top_above_the_free_molecule_eV": {"rev-vdW-DF2": -0.36, "r²SCAN+rVV10": -0.38, "optB88-vdW": -0.4, "RPBE": 0.7, "range": "1.10 eV, 239% of their mean size (0.04 eV without RPBE)", "signs": "differ, but only by RPBE's"}, "reaction_energy_eV": {"rev-vdW-DF2": -0.93, "r²SCAN+rVV10": -0.72, "optB88-vdW": -0.87, "RPBE": -0.66, "range": "0.27 eV, 34% of their mean size (0.21 eV without RPBE)", "signs": "agree"}, "rates": {"about": "By transition-state theory, at kT/h over the highest in free energy of the top and the two sides, with no tunnelling, diffusion or count of equivalent paths. Where two fragments meet, a constant is per site, and is to be multiplied by both coverages. The adsorbate's atoms vibrate harmonically on a rigid slab, with imaginary modes and those under 50 cm⁻¹ raised to that, which understates the entropy of what is loosely bound.", "°C": [200, 300, 400], "forward": {"rev-vdW-DF2_zero_point_change_to_the_top_eV": 0.0, "rev-vdW-DF2_prefactor_over_the_top_at_300_°C_per_s": "8.0e+11", "log10_rate_constant_per_s": {"rev-vdW-DF2": [9.5, 9.9, 10.2], "r²SCAN+rVV10": [9.0, 9.5, 9.9], "optB88-vdW": [9.0, 9.5, 9.8], "RPBE": [7.2, 8.0, 8.6], "range": [2.3, 1.9, 1.6], "range_without_RPBE": [0.5, 0.4, 0.4]}}, "backward": {"rev-vdW-DF2_zero_point_change_to_the_top_eV": 0.02, "rev-vdW-DF2_prefactor_over_the_top_at_300_°C_per_s": "1.4e+12", "log10_rate_constant_per_s": {"rev-vdW-DF2": [-0.4, 1.8, 3.3], "r²SCAN+rVV10": [1.3, 3.2, 4.5], "optB88-vdW": [-0.3, 1.9, 3.4], "RPBE": [0.2, 2.2, 3.7], "range": [1.7, 1.4, 1.2], "range_without_RPBE": [1.7, 1.4, 1.2]}}, "from_the_gas": {"about": "Of an ideal gas that is trapped at every collision, and then either leaves or takes this step, on 15 sites a nm².", "collisions_per_site_and_s_at_10_Pa": [6600.0, 6000.0, 5500.0], "log10_chance_per_collision": {"rev-vdW-DF2": [-2.0, -2.5, -2.8], "r²SCAN+rVV10": [-1.7, -2.2, -2.6], "optB88-vdW": [-1.5, -2.1, -2.4], "RPBE": [-13.2, -11.7, -10.6], "range": [11.7, 9.6, 8.2], "range_without_RPBE": [0.5, 0.4, 0.4]}}}, "in_rev-vdW-DF2": {"apart": {"SiCl3OH*": "O to 1 Mo", "Cl*": "Cl to 1 Mo and 1 Si", "SiCl2OH*": "Si to 1 Mo; Cl to 1 Mo"}, "along_the_path": {"before": {"eV_against_the_top_on_the_structures_mesh": -0.19, "parting_Si3–Cl4_Å": 2.03, "bonded": "O to 1 Mo"}, "top": {"eV_against_the_top_on_the_structures_mesh": 0.0, "parting_Si3–Cl4_Å": 2.12, "bonded": "O to 1 Mo; Cl to 1 Mo"}, "after": {"eV_against_the_top_on_the_structures_mesh": -0.94, "parting_Si3–Cl4_Å": 2.41, "bonded": "O to 1 Mo; Si to 1 Si; Cl to 1 Mo (×2)"}}, "at_the_top": {"bonds_to_the_slab_Å": {"O1–Mo(s)": [2.35], "Cl4–Mo(s)": [2.72]}, "own_bonds_Å": {"O1–H2": 0.98, "O1–Si3": 1.68, "Si3–Cl4": 2.12, "Si3–Cl5": 2.09, "Si3–Cl6": 2.06}, "bader_charge_e": -0.19, "bader_charges_e": {"O1": -1.4, "H2": 0.59, "Si3": 2.79, "Cl4": -0.72, "Cl5": -0.73, "Cl6": -0.72}, "work_function_eV": {"clean": 4.7, "with_it": 4.59}, "d_band_centre_of_the_bonded_atoms_when_clean_eV": -0.28, "largest_move_of_a_slab_atom_Å": 0.11, "wavenumbers_cm-1": "73i 41 43 61 87 108 143 177 209 230 302 359 401 466 540 788 983 3560", "structure_Å": "O1 0.00 0.00 1.86; H2 -0.56 -0.62 2.38; Si3 0.41 1.41 2.66; Cl4 -0.73 3.14 2.19; Cl5 -0.45 0.97 4.51; Cl6 2.37 1.73 3.17; Mo(s) -0.07 -0.11 -0.48; Mo(s) -0.93 2.93 -0.52"}}, "notes": ["SiCl3OH* is taken as it lands from the gas, with no full bond from its Si to the slab. A form with one may be much lower, and may be the one in which it lands on another face.", "In RPBE the reactant lies above the free molecule at this structure, so that method's rates here mean little."], "run_times": ["a search for a fragment's poses with the learned potential PET-MAD (78 atoms): 631 s on 16 vCPUs (AMD EPYC).", "a search for a step's saddles with the learned potential PET-MAD, 2 runs (78 atoms): 854 to 1,310 s each on 16 vCPUs (AMD EPYC).", "rev-vdW-DF2 search for a saddle and its ends in our DFT code, with the learned potential PET-MAD choosing the steps, 3 runs (78 atoms): 490 to 1,175 s each on 16 vCPUs (AMD EPYC).", "rev-vdW-DF2 relaxation of a slab in our DFT code (72 atoms): 31 s on 16 vCPUs (AMD EPYC).", "rev-vdW-DF2 single point on a slab in our DFT code, with a search for lower electronic states, 3 runs (72 to 78 atoms): 15 to 440 s each on 16 vCPUs (AMD EPYC).", "r²SCAN+rVV10 single point on a slab in our DFT code, with a search for lower electronic states, 2 runs (72 to 78 atoms): 108 to 242 s each on 16 vCPUs (AMD EPYC).", "optB88-vdW single point on a slab in our DFT code, with a search for lower electronic states, 2 runs (72 to 78 atoms): 43 to 76 s each on 16 vCPUs (AMD EPYC).", "RPBE single point on a slab in our DFT code, with a search for lower electronic states, 2 runs (72 to 78 atoms): 35 to 58 s each on 16 vCPUs (AMD EPYC).", "searches for saddles and their ends with a learned potential, and not DFT (78 atoms): 19 s on one shared H100.", "rev-vdW-DF2 force constants of an adsorbate by finite differences in our DFT code (78 atoms): 756 s on 16 vCPUs (AMD EPYC)."]}